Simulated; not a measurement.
{"formula": "Y4Mo2Si3C3", "space_group": "C2/c", "property": "Bader charges", "method": {"name": "r²SCAN, with Bader's analysis of the density", "program": "our DFT code", "known_error": "In our tests on over 100 crystals, our DFT code's and VASP's mean charges of an element differed by 0.01 e in the median, and by about 0.3 e at most, in perchlorates, where our DFT code's match a calculation with all the electrons."}, "notes": ["A Bader charge is not an oxidation state: in a salt it's usually smaller, and in an alloy it also counts how the atoms share the space.", "Our own script averages the atoms' charges, and gives any maximum of the density on a bond between two like atoms of a non-metal or metalloid to those atoms.", "Electrons between the atoms, as in an electride, count as an atom's unless the density has a maximum there."], "values": {"mean_charges_e": {"Y": 1.67, "Mo": 0.93, "Si": -1.03, "C": -1.81}, "mean_basin_volumes_Å3": {"Y": 14.6, "Mo": 14.9, "Si": 23.3, "C": 14.3}}, "structure": {"cell": {"a": 10.14, "b": 5.93, "c": 13.817, "beta": 104.4}, "sites": [["Y", "8f", 0.1184, 0.0752, 0.1059], ["Y", "8f", 0.2098, 0.0894, 0.3939], ["Mo", "8f", 0.0638, 0.4109, 0.9233], ["Si", "4e", 0, 0.8176, 0.25], ["Si", "8f", 0.1193, 0.4678, 0.2481], ["C", "4c", 0.25, 0.25, 0], ["C", "8f", 0.0749, 0.2753, 0.5]], "relaxed_in": "r²SCAN", "starting_structure": "a calculated one from the Open Quantum Materials Database"}, "ground_state": {"method": "r²SCAN", "program": "our DFT code", "energy_above_hull_meV_per_atom": 78, "magnetic_order": "none"}, "run_times": {"this_property": ["Our DFT code, r²SCAN single point with Bader charges (24 atoms, 243 k-points): 28 s on 16 vCPUs (Intel Xeon)."]}}